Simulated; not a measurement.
{"formula": "Ta5Rh4Pt", "space_group": "P4/mmm", "property": "relaxed structure and formation energy", "method": {"name": "r²SCAN", "program": "dft", "known_error": "On alloys and other crystals with few anions or none in our tests, it missed measured formation enthalpies by 0.05 eV per atom and volumes by 1.5% on average. Its competing phases and elements may have used any of our builds. Put on one zero, their energies agreed within 0.13 meV per atom in nine of ten, but about one magnetic run in fifty ended in another state."}, "notes": ["A learned potential took the relaxation's first steps, and DFT finished it. No distortion of lower symmetry was looked for, except any that an order of spins or orbitals brings, so the crystal may be unstable against one.", "The values with spin–orbit coupling rest on a further run, with no atom moved. All the others leave it out.", "The hull is built from a list of measured and predicted phases of these elements, in the same method. Most of those were relaxed by a learned potential and then loosely by DFT, which in a few left the potential's cell as it was.", "In our tests the cohesive energies of 22 transition metals missed by 0.4 eV per atom on average, and a compound carries its elements' errors in proportion.", "The states at the Fermi level are averaged over about 0.1 eV.", "A label such as Ta1 counts that element's sites, in the structure's order.", "The formation energy is relative to bcc Ta, fcc Rh and fcc Pt.", "Our list of phases has no other structure of this formula, so none was compared."], "structure": {"cell": {"a": 2.844, "c": 19.429}, "sites": [["Ta", "1a", 0, 0, 0], ["Ta", "2g", 0, 0, 0.1975], ["Ta", "2g", 0, 0, 0.3949], ["Rh", "2h", 0.5, 0.5, 0.0985], ["Rh", "2h", 0.5, 0.5, 0.2966], ["Pt", "1d", 0.5, 0.5, 0.5]], "relaxed_in": "r²SCAN", "before_relaxation": {"source": "a calculated one from the Alexandria database", "space_group": "P4/mmm", "cell": {"a": 2.863, "c": 19.587}, "sites": [["Ta", "1a", 0, 0, 0], ["Ta", "2g", 0, 0, 0.1977], ["Ta", "2g", 0, 0, 0.395], ["Rh", "2h", 0.5, 0.5, 0.0986], ["Rh", "2h", 0.5, 0.5, 0.2969], ["Pt", "1d", 0.5, 0.5, 0.5]]}}, "values": {"formation_energy_eV_per_atom": -0.539, "energy_above_hull_meV_per_atom": 27, "cohesive_energy_eV_per_atom": 7.26, "band_gap_eV": 0.0, "states_at_fermi_level_per_eV_per_atom": 0.7, "unenhanced_sommerfeld_coefficient_mJ_per_K2_per_mol_of_atoms": 1.64, "density_g_per_cm3": 15.97, "volume_Å3_per_atom": 15.71, "magnetic_order": "none", "formation_energy_with_spin_orbit_eV_per_atom": -0.539, "band_gap_with_spin_orbit_eV": 0.0, "states_at_fermi_level_with_spin_orbit_per_eV_per_atom": 0.71, "dimensions_of_bonding": 3, "is_polar": false, "nearest_neighbours_Å": {"Ta–Rh": 2.77, "Pt–Pt": 2.84}, "neighbours": {"Ta1": "8 Rh at 2.78 Å and 4 Ta at 2.84 Å [cuboctahedron]", "Ta2": "8 Rh at 2.78 Å and 4 Ta at 2.84 Å [cuboctahedron]", "Ta3": "4 Rh at 2.77 Å, 4 Ta at 2.84 Å and 4 Pt at 2.87 Å [cuboctahedron]", "Rh1": "8 Ta at 2.78 Å and 4 Rh at 2.84 Å [cuboctahedron]", "Rh2": "8 Ta (4 at 2.77 and 4 at 2.78 Å) and 4 Rh at 2.84 Å [cuboctahedron]", "Pt": "4 Pt at 2.84 Å and 8 Ta at 2.87 Å [cuboctahedron]"}, "shortest_distances_of_other_pairs_Å": {"Rh–Pt": 3.95}, "lowest_mixture_of_other_formulas": [{"formula": "Ta2RhPt", "space_group": "P4/mmm", "share_of_atoms": 0.4, "formation_energy_eV_per_atom": -0.628, "structure_is_from": "Alexandria"}, {"formula": "TaRh2", "space_group": "I4_1/amd", "share_of_atoms": 0.36, "formation_energy_eV_per_atom": -0.633, "structure_is_from": "our own calculations"}, {"formula": "Ta3Rh", "space_group": "Pm-3n", "share_of_atoms": 0.24, "formation_energy_eV_per_atom": -0.364, "structure_is_by_analogy": true}], "energy_above_that_mixture_meV_per_atom": 27}, "notes_on_the_results": {"notes": ["No lower state came from starting with parallel or opposed spins. The first, coarse run had moments, which died in the relaxation."]}, "run_times": {"relaxation_and_ground_state": ["The learned potential PET-MAD, first guess at the structure, which DFT may not use (10 atoms): 12 s on 4 vCPUs (AMD EPYC).", "r²SCAN single point, 12 runs: from 11 s (10 atoms, 196 k-points, light settings) to 24 s (10 atoms, 196 k-points, spin-polarised, light settings) on 4 vCPUs, summing to 3.8 min.", "r²SCAN single point (20 atoms, 121 k-points, spin-polarised, light settings): 13 s on 16 vCPUs (Intel Xeon).", "r²SCAN relaxation, 3 runs (10 atoms, 4 steps): from 8 s to 15 s (both of those: 242 k-points, spin-polarised) on 16 vCPUs, summing to 34 s.", "r²SCAN single point with band energies (10 atoms, 288 k-points, bands at 155 k-points): 11 s on 16 vCPUs (Intel Xeon).", "r²SCAN single point with density of states (10 atoms, 162 k-points, 1,296-point k-mesh for the density of states): 17 s on 4 vCPUs (AMD EPYC).", "r²SCAN+SOC single point with density of states (10 atoms, 162 k-points, 1,296-point k-mesh for the density of states): 30 s on 16 vCPUs (Intel Xeon).", "Together these used 41 vCPU-minutes."]}}